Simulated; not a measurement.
{"formula": "CePd2In", "space_group": "P6_3/mmc", "property": "a calculation that gave no result", "of": {"calculation": "the Boltzmann equation for a magnet"}, "method": {"name": "An attempt at harmonic phonons and their coupling to each spin's electrons by linear response in PBEsol, without spin–orbit coupling, and then at the Boltzmann equation", "program": "dft"}, "notes": ["The remaining notes are on the crystal's structure and ground state.", "r²SCAN leaves the 4f electron of trivalent Ce at the Fermi level, which can make an insulator a metal. A partly filled 4f shell has several states in r²SCAN, and a calculation can end in one that is up to 0.1 eV per atom above the lowest.", "r²SCAN can give a metal moments that are too large, or that the real one lacks, and can choose the wrong order."], "caution": "The crystal's structure or ground state is in some doubt; see the notes after the results.", "structure": {"cell": {"a": 4.641, "c": 9.219}, "sites": [["Ce", "2c", "1/3", "2/3", 0.25], ["Pd", "4f", "1/3", "2/3", 0.5804], ["In", "2a", 0, 0, 0]], "relaxed_in": "r²SCAN", "starting_structure": "a measured one from the Crystallography Open Database"}, "ground_state": {"method": "r²SCAN", "program": "dft", "energy_above_hull_meV_per_atom": 3, "magnetic_order": "antiferromagnetic", "kind_of_order_is_decided_in_this_method": false}, "notes_on_the_results": {"notes": ["It was stopped before it finished.", "The remaining notes are on the crystal's structure and ground state.", "Learned potentials relaxed some other structures of this formula and put them higher, and DFT didn't calculate them, so one may still be lower.", "The magnetic order is undecided, since the lowest states are too close to rank with confidence."]}, "run_times": {"this_calculation": ["PBEsol single point (16 atoms, 36 k-points, spin-polarised): 24 s on 4 vCPUs (AMD EPYC).", "PBEsol single point (16 atoms, 405 k-points, spin-polarised): 31 s on 16 vCPUs (AMD EPYC).", "PBEsol relaxation (16 atoms, 135 k-points, spin-polarised, 6 steps): 27 s on 16 vCPUs (AMD EPYC).", "PBEsol DFPT electron–phonon coupling with its ground state and Boltzmann resistivity, unfinished (16 atoms, 162 k-points, 6-point q-mesh, spin-polarised): 20 h on 60 vCPUs (Intel Xeon).", "Together these used 1200 vCPU-hours."]}}